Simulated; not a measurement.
{"kind": "the pinning of a ferroelectric domain wall by a point defect", "material": "Hf₀.₅Zr₀.₅O₂ (ordered, in planes that alternate along c)", "phase": "the polar orthorhombic phase (Pca2₁), with its long axis a, its polar and spacer layers of oxygen stacked along b, and its polar axis c. Its non-polar parent is taken as the cubic fluorite", "condition": "a bulk crystal strained across its polar axis, by −1% in both directions, with c relaxed, as in a film", "wall": "180° wall on (010), with the tetragonal pattern kept and the polar layers in register", "domains": "B is A under the operation (−a,b,−c) about a cation's site of the cubic fluorite. The tetragonal pattern is the oxygen columns' alternating shift along a.", "route": "As the wall moves, each oxygen stays within its own tetrahedron of cations.", "defect": "La in place of Hf, with a charge of −1", "site": "at (0, 0, 0) of the non-polar parent's cell", "method": "Plane-wave PAW DFT at 0 K, with no applied field and no zero-point energy, in our DFT code, whose builds are named with the runs below. The main method is r²SCAN+rVV10, on whose forces the structures were relaxed. The periodic cell has 216 sites and two walls, and is 45 Å long. Its vectors are held at the clean cell's, midway through a step. The defect repeats every 7.3 Å along the wall, one to 53 Å², and every energy is for that area. A uniform background balances its charge, with no correction. Its images make a charged sheet, whose field can attract a wall that is more polarisable than a domain. One wall was put at 4 places, 5.0 Å apart. At each, the defect began on its own site, wherever the switching had carried that, and its diffusion wasn't searched. Deep in a domain the defect lies 13.8 Å or more from either wall. Each time DFT relaxed it, the learned potential PET-MAD then relaxed 11 shaken copies, and DFT tried the lowest other forms that it found, and those from the wall's other places, if any. PET-MAD also relaxed up to 8 starts each time with one nearby oxygen moved by about 1 Å. DFT tried up to three low forms from those, and any like forms from the other places, short of a hop, which lowered none of the structures. A wall's stated distance leaves out any slide or lean of under a fifth of a step. At its lowest place, the host's moves and any empty site count from a clean cell whose wall lies only about there, which can shift them by 0.1 Å or more. A climbing elastic band joins each place to the next. It began on the clean wall's path, and on another too where PET-MAD found a lower one from other orders of the moving rows. The values in r²SCAN, PBEsol, LDA and HSE06 are single points on the main method's structures, stretched to each one's own lattice, which tend to agree better than separate relaxations would. At this wall the LDA can favour the form halfway through a step, where it usually has no point. So its barriers, which count from a band's ends, can lie far under its highest climbs, as they did by 21 to 69% in three alloys that are rich in Zr. VASP 6.6.1 repeated the main method's points, with its own PAW potentials at 600 eV. Our DFT code's energies are on a shifted 2×2×1 k-mesh, at a cutoff of 540 eV (510 in HSE06). Its search for lower electronic states was on for each of those points, which were closed shells, without spin.", "numerical_checks": "For 55 cases in AlN, GaN and ZnO, a cell of 1.5 or 2 times the area, with longer columns, changed 54 bindings by 0.012 eV on average (7% of their mean size, and 0.15 eV at most, though some under 0.04 eV rose by half or more), and one by 0.22 eV, or 46% (GaN's N vacancy with a charge of +3, which took another form in the wider cell). But the barrier through the defect, less the clean wall's, fell in 46 of the 47 that have one, on average by about 100% of its mean size, and in nine enough to change its sign. For three defects in PbTiO₃, at 2.25 times the area, those two changes were 27% and 87%. For six at HfO₂'s Pbca wall, at twice the area, they were 7% and 104%, and for a charged vacancy the second changed sign. At another of HfO₂'s (010) walls three bindings fell by 8 to 38%, most for a charged vacancy that had held the wall partway through a step. So barriers, and such bindings, hold only for the cell that is named. Other walls of fluorites, and the niobates, hadn't been compared so. In 16 cases VASP's bindings on the same structures differed by 4% on average. Three times as many shaken copies changed none of 15 defects in AlN, HfO₂ and PbTiO₃ by over 1 meV, but shakes can miss a lower form altogether. Only fluorites can have had such starts, and the method says if they did. ", "series": ["The 180° wall on (010), with the tetragonal pattern kept and the polar layers in register, moving so that each oxygen stays within its own tetrahedron of cations, in Hf₀.₅Zr₀.₅O₂ (ordered, in planes that alternate along c), a bulk crystal strained across its polar axis, by −1% in both directions, with c relaxed, as in a film, with a defect at (0, 0, 0) of the non-polar parent's cell, in a supercell of 216 sites, changing the defect", "The 180° wall on (010), with the tetragonal pattern kept and the polar layers in register, moving so that each oxygen stays within its own tetrahedron of cations, in Hf₀.₅Zr₀.₅O₂ (ordered, in planes that alternate along c), with La in place of Hf, with a charge of −1, at (0, 0, 0) of the non-polar parent's cell, changing the biaxial strain"], "lab_check": "No measured wall energy, barrier or binding energy was found for HfO₂ or ZrO₂, so these values are unchecked. Of the first twelve 180° walls calculated in Hf₀.₅Zr₀.₅O₂, the main method's lowest is the one that is locally Pbca, which is the one that has been imaged (PMC8814215). That is a weak test, since earlier calculations agree. A preprint's line scans find more La at two of HfO₂'s walls than in the domains (arXiv:2603.15041), and our mark, set beforehand, was that La paired with a vacancy binds by over 0.05 eV at more than half of the walls. It does so at four of the six that were calculated, one of them by only 0.07 eV, and the other two give no binding, since the vacancy hops. That too is weak, as it tests only a sign, and our rule for telling a hop was settled after those runs.", "doubts": ["Some of these results are doubtful; see the notes after them."], "frame": "The wall lies in the xy plane, with the domain A above it and B below, and a step moves it upwards, so that B grows. From the non-polar parent, A's cations are shifted against its anions towards +x, and B's towards −x, and at a 90° wall both towards +z as well. A row is a line of atoms along x.", "meanings": "The binding energy is how far the lowest of the wall's places lies below the defect deep in the domain that it prefers. It's about zero or negative for a defect that repels the wall. The highest climb is the largest rise from any place to a later one as the wall passes, where steps beyond those calculated are taken to have the clean barrier.", "binding_energy_eV": {"r²SCAN+rVV10": 0.326, "r²SCAN": 0.269, "PBEsol": 0.365, "LDA": 0.507, "HSE06": 0.312, "r²SCAN+rVV10 in VASP": 0.344}, "energy_deep_in_B_less_that_deep_in_A_eV": {"r²SCAN+rVV10": 0.0, "r²SCAN": 0.001, "PBEsol": 0.0, "LDA": 0.0, "HSE06": 0.002, "r²SCAN+rVV10 in VASP": 0.001}, "clean_wall's_barrier_eV": {"r²SCAN+rVV10": 0.097, "r²SCAN": 0.116, "PBEsol": 0.08, "LDA": 0.025, "HSE06": 0.094, "r²SCAN+rVV10 in VASP": 0.106}, "highest_climb_to_pass_the_defect_upwards_and_downwards_eV": {"r²SCAN+rVV10": [0.423, 0.635], "r²SCAN": [0.387, 0.591], "PBEsol": [0.445, 0.611], "LDA": [0.533, 0.662], "HSE06": [0.408, 0.566], "r²SCAN+rVV10 in VASP": [0.45, 0.66]}, "agreement": "The methods agree on the sign of the defect's binding energy to the wall, and span 47% of the largest value. The methods agree on the sign of the highest climb to pass the defect, in the harder direction, less the clean wall's barrier, and span 26% of the largest value.", "as_the_wall_passes": {"states": ["defect deep in A", "wall 8.8 Å below the defect", "top of band 1", "wall 1.2 Å below the defect", "top of band 2", "wall 3.5 Å above the defect", "defect deep in B"], "energies_eV": {"r²SCAN+rVV10": [0.0, 0.032, 0.309, -0.326, -0.114, -0.26, 0.0], "r²SCAN": [0.0, 0.03, 0.322, -0.269, -0.101, -0.214, 0.001], "PBEsol": [0.0, 0.027, 0.246, -0.365, -0.139, -0.284, 0.0], "LDA": [0.0, 0.03, 0.155, -0.507, -0.219, -0.418, 0.0], "HSE06": [0.0, 0.028, 0.254, -0.312, -0.132, -0.239, 0.002], "r²SCAN+rVV10 in VASP": [0.0, 0.032, 0.316, -0.344, -0.112, -0.26, 0.001]}}, "in_r²SCAN+rVV10": {"clean_wall_energy_mJ_per_m2": 410, "single_domain": {"lattice_Å": {"a": 5.198, "b": 4.989, "c": 5.096}, "tensile_stress_GPa": {"a": -5.0, "b": -4.9, "c": 0.0}, "change_of_polarisation_as_the_wall_passes_by_Berry_phases_µC_per_cm2": 114.2}, "deep_in_A": {"La in place of Hf": {"distances_to_the_nearest_counter_ions_Å": [2.22, 2.3, 2.36, 2.39, 2.41, 2.44, 2.45, 3.0], "Bader_charge": 2.14}, "furthest_move_of_a_host_atom": "O, by 0.34 Å"}, "deep_in_B": {"La in place of Hf": {"distances_to_the_nearest_counter_ions_Å": [2.22, 2.3, 2.36, 2.39, 2.41, 2.44, 2.45, 3.0], "Bader_charge": 2.14}, "furthest_move_of_a_host_atom": "O, by 0.34 Å"}, "at_the_lowest_of_the_wall's_places": {"La in place of Hf": {"distances_to_the_nearest_counter_ions_Å": [2.29, 2.35, 2.36, 2.36, 2.43, 2.44, 2.46, 2.47], "Bader_charge": 2.13}, "furthest_move_of_a_host_atom": "O, by 0.32 Å"}}, "from_the_last_filled_level_to_the_first_empty_one_on_the_k-mesh_deep_in_A_deep_in_B_and_at_the_lowest_place_eV": {"about": "The charged sheet bends the bands across this cell, which can narrow these by 1 eV or more, and in a squat cell its images can widen them. So they're neither the crystal's gap nor a lone defect's level.", "r²SCAN+rVV10": [4.24, 4.23, 4.13], "HSE06": [5.3, 5.3, 5.18], "with_the_walls_and_no_defect": {"r²SCAN+rVV10": 4.53, "HSE06": 5.64}}, "structure_in_r²SCAN+rVV10": {"about": "The atoms within 3.9 Å of the defect at the lowest of the wall's places, in Å from it.", "atoms": ["La 0.000 0.000 0.000", "O -1.419 -1.274 1.264", "O -1.421 1.205 -1.432", "O 1.460 -1.235 -1.376", "O 1.293 1.246 1.527", "O 1.300 -1.623 1.252", "O 1.302 1.549 -1.363", "O -1.416 1.442 1.410", "O -1.291 -1.639 -1.323", "Zr 2.467 -0.183 2.488", "Hf -0.076 -2.581 2.455", "Zr 2.534 0.043 -2.544", "Zr -2.515 2.572 -0.032", "Hf -0.046 2.578 -2.523", "Zr 2.566 2.544 0.040", "Zr -2.599 -0.045 -2.523", "O 0.652 -0.793 3.476", "Hf -0.077 2.671 2.462", "Zr -2.666 -0.185 2.477", "Hf 0.024 -2.663 -2.500", "Zr -2.531 -2.655 0.040", "Zr 2.581 -2.627 -0.032"]}, "notes_on_the_results": {"doubts": ["From 3 of its places all or part of the flat wall leant or moved, as it relaxed or in the search for lower forms.", "At its lowest place the wall is partway through a step. Holding it there costs more for a larger area, so the binding depends on the defects' spacing."]}, "run_times": ["r²SCAN+rVV10 relaxation of the unit cell in our DFT code, with starts or steps proposed by the learned potential PET-MAD, and its Berry phases, 2 runs (12 atoms): 55 to 88 s each on 8 vCPUs (AMD EPYC).", "r²SCAN+rVV10 relaxations and elastic bands of a clean wall in our DFT code, with starts or steps proposed by the learned potential PET-MAD and a rough term for long-range fields (108 atoms): 1,889 s on 16 vCPUs (AMD EPYC).", "r²SCAN+rVV10 single points in our DFT code, with a search for lower electronic states, 3 runs (108 to 216 atoms): 861 to 3,323 s each on 16 vCPUs (AMD EPYC 9755, Intel Xeon).", "r²SCAN+rVV10 relaxations and elastic bands of the clean wall in the defect's cell, in our DFT code, with starts or steps proposed by the learned potential PET-MAD (216 atoms): 2,765 s on 32 vCPUs (Intel Xeon).", "r²SCAN+rVV10 relaxations of the defect with the wall at one place, in our DFT code, with starts or steps proposed by the learned potential PET-MAD, 6 runs (216 atoms): 444 to 1,279 s each on 16 vCPUs (AMD EPYC, Intel Xeon).", "r²SCAN+rVV10 relaxations in our DFT code, where the defect's forms at the wall's places differed, from each other's (216 atoms): 3,033 s on 16 vCPUs (AMD EPYC).", "a search by the learned potential PET-MAD for forms of the defect with one anion moved far, and r²SCAN+rVV10 relaxations in our DFT code of any low ones, 6 runs (216 atoms): 110 to 381 s each on 16 vCPUs (AMD EPYC, Intel Xeon).", "r²SCAN+rVV10 elastic bands of one step of the wall, in our DFT code, with starts or steps proposed by the learned potential PET-MAD, 2 runs (216 atoms): 4,589 to 4,810 s each on 16 vCPUs (AMD EPYC).", "r²SCAN relaxation of the unit cell in our DFT code, with starts or steps proposed by the learned potential PET-MAD, and its Berry phases, 2 runs (12 atoms): 61 to 98 s each on 8 vCPUs (AMD EPYC).", "r²SCAN single points in our DFT code, with a search for lower electronic states, 2 runs (216 atoms): 1,818 to 2,522 s each on 16 vCPUs (AMD EPYC, AMD EPYC 9755).", "PBEsol relaxation of the unit cell in our DFT code, with starts or steps proposed by the learned potential PET-MAD, and its Berry phases, 2 runs (12 atoms): 62 to 103 s each on 8 vCPUs (AMD EPYC).", "PBEsol single points in our DFT code, with a search for lower electronic states, 2 runs (216 atoms): 443 to 650 s each on 16 vCPUs (Intel Xeon, Intel Xeon 6975P-C).", "LDA relaxation of the unit cell in our DFT code, with starts or steps proposed by the learned potential PET-MAD, and its Berry phases, 2 runs (12 atoms): 55 to 106 s each on 8 vCPUs (AMD EPYC).", "LDA single points in our DFT code, with a search for lower electronic states, 2 runs (216 atoms): 330 to 606 s each on 16 vCPUs (AMD EPYC, AMD EPYC 9755).", "HSE06 relaxation of the unit cell in our DFT code, with starts or steps proposed by the learned potential PET-MAD, 2 runs (12 atoms): 60 to 95 s each on 8 vCPUs (AMD EPYC).", "HSE06 single points in our DFT code, with a search for lower electronic states (216 atoms): 13,578 s on 32 vCPUs (Intel Xeon).", "HSE06 single points in our DFT code, with a search for lower electronic states (216 atoms): 208 s on one H100."]}